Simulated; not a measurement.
{"formula": "Sr3SiO5", "space_group": "P4/ncc", "property": "elastic stiffness", "method": {"name": "r²SCAN, from the stresses under strains of about 1% with the atoms relaxed, at 0 K", "program": "dft", "known_error": "In our tests of r²SCAN on semiconductors and insulators without moments, the bulk modulus was typically 6% from the measured one (167 crystals), and the shear modulus 4%, mostly too high (57)."}, "notes": ["The constants are the independent ones, in Voigt's notation, with x along a and y in the plane of a and b.", "The first three moduli are a polycrystal's, as Hill's means of Reuss's and Voigt's bounds, and they give the sound speeds and the Debye temperature. The hydrostatic bulk modulus is a single crystal's, in the limit of zero pressure. The minimum conductivity is Cahill's estimate of what vibrations alone would carry in the same solid fully disordered, at high temperature, and isn't the crystal's.", "An elastically stable crystal can still have unstable vibrations.", "The remaining notes are on the crystal's structure and ground state.", "The gap in r²SCAN is typically 20 to 30% too narrow, by our tests."], "caution": "The crystal's structure or ground state is in some doubt; see the notes after the results.", "structure": {"origin_choice": 2, "cell": {"a": 6.956, "c": 10.788}, "sites": [["Sr", "4c", 0.25, 0.25, 0.0088], ["Sr", "8f", 0.0614, 0.9386, 0.25], ["Si", "4b", 0.75, 0.25, 0], ["O", "4c", 0.25, 0.25, 0.2798], ["O", "16g", 0.0911, 0.6521, 0.4079]], "relaxed_in": "r²SCAN", "starting_structure": "a measured one from the Crystallography Open Database"}, "values": {"bulk_modulus_GPa": 63.2, "shear_modulus_GPa": 51.2, "young_modulus_GPa": 121, "poisson_ratio": 0.18, "elastically_stable": true, "elastic_constants_GPa": {"C11": 115, "C12": 3.3, "C13": 53.9, "C33": 156, "C44": 64.7, "C66": 46.7}, "density_g_per_cm3": 4.72, "hydrostatic_bulk_modulus_GPa": 58.9, "bulk_modulus_bounds_GPa": [58.9, 67.5], "shear_modulus_bounds_GPa": [48.8, 53.5], "universal_anisotropy_index": 0.63, "bulk_over_shear_modulus": 1.24, "young_moduli_along_x_y_z_GPa": [93.9, 93.9, 106], "linear_compressibilities_along_x_y_z_per_TPa": [8.07, 8.07, 0.83], "longitudinal_sound_speed_km_per_s": 5.28, "transverse_sound_speed_km_per_s": 3.29, "mean_sound_speed_km_per_s": 3.63, "debye_temperature_K": 443, "minimum_lattice_thermal_conductivity_W_per_m_K": 1.1}, "ground_state": {"method": "r²SCAN", "program": "dft", "energy_above_hull_meV_per_atom": 6, "magnetic_order": "none"}, "notes_on_the_results": {"notes": ["The remaining notes are on the crystal's structure and ground state.", "Learned potentials relaxed some other structures of this formula and put them higher, and DFT didn't calculate them, so one may still be lower."]}, "run_times": {"this_property": ["r²SCAN relaxation in a fixed cell for the elastic constants, 5 runs (36 atoms, 36 k-points): from 11 s (1 step) to 86 s (6 steps) on 16 vCPUs, summing to 4.6 min."]}}